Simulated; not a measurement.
{"formula": "RhSe2", "space_group": "Pa-3", "property": "the paramagnet's gap, local moments and mass enhancement, from its d electrons' repulsion", "method": {"name": "DFT+DMFT, starting from the crystal as relaxed in r²SCAN", "program": "w2dynamics 1.1.5; Quantum ESPRESSO 7.5; TRIQS 4.0.2", "settings": {"double_counting": "fixed", "bands": "pbesol", "kelvin": 600, "anion_u": true}, "run_in": "PBEsol+DMFT at 600 K with a fixed double counting", "by_quantity": ["band gap, Sommerfeld coefficient: PBEsol+DMFT at 600 K with a fixed double counting, paramagnetic"], "in_general": "Dynamical mean-field theory solves open d shells' density–density repulsion by quantum Monte Carlo, without magnetic order, spin–orbit coupling or correlations between atoms. It starts from DFT, with a fixed U lowering anions' p levels. U is from linear response (±0.5 eV), and J 70% of the atom's. Gaps are mostly within 1 eV of measurement (Fe₂O₃'s is nearly doubled), γ within about threefold. Some Mott insulators stay metallic. This calculation starts from PBEsol's bands. In our tests its gaps on r²SCAN's and PBEsol's bands differed by up to about 0.8 eV, either way. On r²SCAN's its γ was lower in 9 of 10 metals, typically by 15%, and so further below measurement in 8. On r²SCAN's bands over a third of the high-spin oxides of Mn, Fe and Co didn't settle, and so got no values. On PBEsol's, the fluoride MnF₂'s gap is 2 to 4 eV too narrow. Quantum ESPRESSO gives the bands and U. TRIQS gives the orbitals and lattice sums, and w2dynamics the Monte Carlo, which TRIQS repeats. Our own scripts run the loop, fit the self-energy, and derive gaps, masses and γ.", "caveats": ["Peaks that lie over 1 eV away are rough, and may merge.", "A broad band may give none, though it holds many states. A lasting moment is the square root of the spin's correlation over an imaginary time of ħ/2kT.", "Hund's coupling, the double counting and the use of a U on anions were chosen here to suit measured gaps, masses and heat capacities, perhaps including this crystal's."]}, "notes": ["DFT+DMFT of the paramagnet at 600 K, by w2dynamics and TRIQS on Quantum ESPRESSO's PBEsol bands without spin. The p levels are lowered by a fixed U, from linear response in other compounds: 3 eV on Se. The d shells have U from linear response and J at 70% of the free atom's: 5.1 and 0.67 eV for Rh. The double counting is fixed at the bands' own d counts, which holds the shells near those, in place of the density's feedback."], "structure": {"cell": {"a": 6.049}, "sites": [["Rh", "4a", 0, 0, 0], ["Se", "8c", 0.3778, 0.3778, 0.3778]], "relaxed_in": "r²SCAN", "starting_structure": "a calculated one from the Materials Project"}, "values": {"paramagnet's_state_by_DMFT_(insulator_semimetal_bad_metal_damped_metal_or_Fermi_liquid)": "Fermi liquid", "paramagnet's_gap_by_DMFT_in_eV": 0, "magnetic_ions'_share_of_the_states_at_the_poorer_edge_of_the_gap_by_DMFT_taken_as_0_if_there_is_no_gap_or_a_wide_band_sets_it_in_%": 0, "mass_enhancement_by_DMFT": 1.2, "electronic_heat_capacity_coefficient_γ_by_DMFT_per_formula_unit_in_mJ/(mol_K²)": 5.9, "paramagnet's_largest_lasting_local_moment_along_one_axis_by_DMFT_in_μB": 0.2, "largest_instantaneous_local_moment_along_one_axis_by_DMFT_in_μB": 1.23}, "notes_on_the_results": {"notes": ["The paramagnet has no gap. Within a few kT of the Fermi level it has 0.69 states per eV per atom, against 0.73 in the bands. Its quasiparticles are 1.16 times as heavy as band electrons. Without that mass, but shifted by the self-energy and interpolated onto a finer mesh, their bands would have 0.72 states per eV per atom over about 0.1 eV at the Fermi level, or 2.2 per formula unit. With the mass, that gives a γ of 5.9 mJ/(mol K²) per formula unit, or 2.0 per atom, to which phonons would add. Those shifted bands' states are 51% Rh d, and the mass is the mean over them of each orbital's own, which is 1 − Im Σ/ω at the first Matsubara frequency, with 1 for the rest. With neither the mass nor the shift, the same sum gives 2.1 states per eV per formula unit, and a γ of 5.0. The quasiparticles are long-lived, with no lasting moment of over 1.0 μB, so it is a Fermi liquid. Their scattering rate, as a half-width, is 0.1 kT.", "Rh's d shell holds 8.23 electrons with its share of the bonds (8.18 in the bands), and that number fluctuates by ±0.81. Electrons in each orbital, lowest level first, with its mass enhancement: t₂g 1.87 (1.16) × 2; t₂g 1.90 (1.16); eg 1.29 (1.35) × 2.", "Rh's moment is 1.23 μB at any instant, as a root mean square along one axis, and 0.16 μB of that lasts rather than being screened. Independent electrons with these occupations would have 1.12 μB at any instant. Its d states peak at about −2.3 and +0.0 eV from the Fermi level. Peaks that lie over 1 eV away are rough, and may merge. A broad band may give none, though it holds many states. A lasting moment is the square root of the spin's correlation over an imaginary time of ħ/2kT. In a Fermi liquid it shrinks on cooling, and under about 0.15 μB it can't be told from zero."]}, "run_times": {"this_calculation": ["Quantum ESPRESSO, DFPT@PBEsol linear-response Hubbard U with its ground state (12 atoms, 1 perturbed atom, coarse k- and q-meshes): 55 s on 16 vCPUs (AMD EPYC)."]}}